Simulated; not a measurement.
{"formula": "H5As3O10", "space_group": "P-1", "property": "electric field gradients and quadrupole couplings", "method": {"name": "r²SCAN+rVV10", "program": "dft", "known_error": "In our tests on 74 crystals, 83 quadrupole couplings of various elements lay typically 10% from the measured ones, and within 25% four times in five, though small ones can be far off."}, "notes": ["The gradients are for atoms at rest. Vzz is the tensor's principal value of largest size. A coupling is the size of eQVzz/h, for the isotope's tabulated quadrupole moment Q (Stone, IAEA, INDC(NDS)-0833, 2021). A site's number counts its element's sites in the structure's order.", "Our tests had no ²H. Where water or a CH₃, NH₃ or NH₄ group turns, a measured coupling is an average, and can be far smaller.", "The remaining notes are on the crystal's structure and ground state.", "The gap in r²SCAN+rVV10 is typically 20 to 30% too narrow, by our tests."], "caution": "Some of these results are doubtful; see the notes after them.", "structure": {"cell": {"a": 4.666, "b": 5.645, "c": 7.128, "alpha": 100.49, "beta": 98.03, "gamma": 100.67}, "sites": [["H", "1a", 0, 0, 0], ["H", "2i", 0.2205, 0.6654, 0.8937], ["H", "2i", 0.439, 0.3009, 0.3293], ["As", "1f", 0.5, 0, 0.5], ["As", "2i", 0.1079, 0.2591, 0.7727], ["O", "2i", 0.0004, 0.794, 0.021], ["O", "2i", 0.1817, 0.735, 0.3979], ["O", "2i", 0.3228, 0.5515, 0.8169], ["O", "2i", 0.3341, 0.0633, 0.7229], ["O", "2i", 0.3096, 0.1986, 0.3945]], "relaxed_in": "r²SCAN+rVV10", "starting_structure": "a calculated one from the Materials Project"}, "values": {"sites": {"H1": {"Vzz_1e21_V_per_m2": 0.54, "asymmetry": 0.82, "isotope": "2H", "quadrupole_coupling_size_MHz": 0.038, "highest_NQR_line_MHz": 0.036}, "H2": {"Vzz_1e21_V_per_m2": 2.84, "asymmetry": 0.16, "isotope": "2H", "quadrupole_coupling_size_MHz": 0.196, "highest_NQR_line_MHz": 0.155}, "H3": {"Vzz_1e21_V_per_m2": 3.54, "asymmetry": 0.12, "isotope": "2H", "quadrupole_coupling_size_MHz": 0.245, "highest_NQR_line_MHz": 0.19}, "As1": {"Vzz_1e21_V_per_m2": -15.2, "asymmetry": 0.22, "Vzz_axis": "towards a neighbouring O", "isotope": "75As", "quadrupole_coupling_size_MHz": 114, "highest_NQR_line_MHz": 57.5}, "As2": {"Vzz_1e21_V_per_m2": 2.62, "asymmetry": 0.65, "Vzz_axis": "at 84° to its shortest bond (to O)", "isotope": "75As", "quadrupole_coupling_size_MHz": 19.7, "highest_NQR_line_MHz": 10.5}, "O1": {"Vzz_1e21_V_per_m2": 13.5, "asymmetry": 0.66, "isotope": "17O", "quadrupole_coupling_size_MHz": 8.33, "highest_NQR_line_MHz": 2.33}, "O2": {"Vzz_1e21_V_per_m2": 14.9, "asymmetry": 0.63, "isotope": "17O", "quadrupole_coupling_size_MHz": 9.2, "highest_NQR_line_MHz": 2.59}, "O3": {"Vzz_1e21_V_per_m2": -14.0, "asymmetry": 0.84, "isotope": "17O", "quadrupole_coupling_size_MHz": 8.65, "highest_NQR_line_MHz": 2.35}, "O4": {"Vzz_1e21_V_per_m2": 15.2, "asymmetry": 0.61, "isotope": "17O", "quadrupole_coupling_size_MHz": 9.41, "highest_NQR_line_MHz": 2.65}, "O5": {"Vzz_1e21_V_per_m2": -13.8, "asymmetry": 0.89, "isotope": "17O", "quadrupole_coupling_size_MHz": 8.57, "highest_NQR_line_MHz": 2.31}}}, "ground_state": {"method": "r²SCAN+rVV10", "program": "dft", "energy_above_hull_meV_per_atom": 0, "magnetic_order": "none"}, "notes_on_the_results": {"notes": ["By Löwdin's projections, As1's p orbital along the axis of Vzz holds 0.66 electrons, and the two across it 0.64 each on average; As2's p orbital along the axis of Vzz holds 0.64 electrons, and the two across it 0.64 each on average. These counts move charge from anions to cations, so they compare only between sites with like neighbours, and to about 0.03 electron. In our tests an imbalance of under 0.2 electron followed the gradient poorly.", "Where the asymmetry is near 1, Vzz's sign and axis say little."]}, "run_times": {"this_property": ["r²SCAN+rVV10 single point with electric field gradients (18 atoms, 240 k-points): 7 s on 16 vCPUs (AMD EPYC).", "r²SCAN+rVV10 single point (18 atoms, 240 k-points): 13 s on 16 vCPUs (AMD EPYC).", "Together these used 5.3 vCPU-minutes."]}}